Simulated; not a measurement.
{"formula": "Y2PdPt4Si3", "space_group": "P-4m2", "property": "optical response and colour of a metal", "method": {"name": "r²SCAN", "program": "dft", "known_error": "In our tests on 21 metals, its reflectance near 633 nm missed the measured one by 4 percentage points in the median, but by 19 to 28 in copper, TiN and AuAl₂, and in an earlier test by 38 in VN."}, "notes": ["The spectrum is that of independent particles, without local fields or spin–orbit coupling. The free electrons' damping isn't calculated, but taken as 0.1 eV. The transitions between bands are smeared by 0.1 eV, and their lifetimes, which would smooth peaks and dips, are left out.", "A reflectance is a flat surface's at normal incidence, and the colour is that of its mirror reflection in daylight. They and ε are means over polarisations. The film is free-standing and has that mean ε, and the sunlight is AM1.5G. The sphere is far smaller than the wavelength, and a value for a range is a mean over photon energy.", "The lowest plasmon is taken as the first energy at which ε₁ rises through zero with an ε₂ under 2, or under 5 if that zero is sharp. The strongest peak of energy loss can lie far higher. Over 8 eV ε₁ often grazes zero, so the plasmon can be many eV wide, and another zero could have counted. Its energy hasn't been tested against measurement."], "values": {"unscreened_plasma_energy_of_free_electrons_eV": 4.34, "least_unscreened_plasma_energy_over_polarisations_eV": 2.65, "polarisation_of_plasmon_and_onset": "across c", "lowest_plasmon_eV": 16.75, "interband_onset_eV": null, "reflectance_percent": {"450 nm": 40, "550 nm": 45, "633 nm": 51, "650 nm": 53}, "permittivity_at_633_nm": {"ε1": -2.8, "ε2": 12}, "interband_ε2": {"0.5 eV": 61, "0.75 eV": 42, "1 eV": 34, "1.25 eV": 23, "1.5 eV": 21, "2 eV": 12, "3 eV": 9.6, "5 eV": 7.9}, "plasmonic_quality_−ε1/ε2_at_633_nm": 0.23, "colour_CIELAB": {"L*": 74, "a*": 1, "b*": 6, "C*": 6}, "sunlight_absorbed_by_an_opaque_piece_percent": 42, "daylight_through_a_10_nm_film_percent": 36, "width_of_hyperbolic_range_eV": 0.0, "absorption_of_a_small_sphere_in_water_um2_per_um3": {"400 to 700 nm": 22, "700 to 1350 nm": 6.3}, "mean_interband_ε2_from_800_to_2500_nm": 34}, "structure": {"cell": {"a": 4.118, "c": 10.374}, "sites": [["Y", "2g", 0, 0.5, 0.2439], ["Pd", "1a", 0, 0, 0], ["Pt", "1c", 0.5, 0.5, 0.5], ["Pt", "1d", 0, 0, 0.5], ["Pt", "2g", 0, 0.5, 0.8487], ["Si", "1b", 0.5, 0.5, 0], ["Si", "2g", 0, 0.5, 0.6283]], "relaxed_in": "r²SCAN", "starting_structure": "a calculated one from the Alexandria database"}, "ground_state": {"method": "r²SCAN", "program": "dft", "energy_above_hull_meV_per_atom": 90, "magnetic_order": "none"}, "notes_on_the_results": {"notes": ["The free electrons' plasma energy is 4.34 eV (5.0 across c and 2.7 along c). The plasmon is given for light polarised across c, where the crystal conducts best. That polarisation's ε₁ first rises through zero at 2.68 eV, but with an ε₂ of 8.3 that is too damped to count as a plasmon. The lowest zero that is sharp, or has little loss, is the plasmon at 16.75 eV.", "For light polarised across c, the ε₂ of the transitions between bands is already over 1 at 0.3 eV, the lowest energy that is looked at, so no onset is given. A clear window, in which it stays under 1 just above the plasmon, is looked for only where the plasmon lies under 5 eV.", "At 633 nm, depending on the polarisation, it reflects 52% across c and 49% along c, a contrast of 3 points.", "The absorption of a small sphere of it in water has no strong, clear peak between 0.5 and 5 eV, but rises to 56 μm² per μm³ by 5 eV. The sphere's plasmon needs ε₁ near −3.5 and a small ε₂.", "From 5.91 eV to 7.62 eV, ε₁ is negative for one polarisation and positive for another, and that is the widest of several such stretches. But to count as hyperbolic it has to be larger in size than ε₂ in both, and no such range is 0.05 eV wide. Within that stretch it comes nearest at 6.80 eV, where ε is 0.74 + 5.8i across c and −1.5 + 5.3i along c."]}, "run_times": {"this_property": ["r²SCAN single point with independent-particle optics (10 atoms, 384 k-points, 192-point k-mesh for the optics, 154 bands, k·p interpolation between the k-points): 2.4 min on 4 vCPUs (Intel Xeon)."]}}